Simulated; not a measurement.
{"formula": "MgPdSb", "space_group": "F-43m", "property": "phonon spectrum", "method": {"name": "harmonic phonons by finite displacements in r²SCAN", "program": "The DFT code for the forces and phonopy 4.13 for the interpolation, with our own scripts for the force constants and sums", "known_error": "In our tests on crystals that r²SCAN makes metals without moments, the entropy at 298 K was typically 2% from the measured one and at worst 13% too low (13 crystals), the highest optical frequency at Γ, without any longitudinal shift, typically 4% and at worst 14% (14), and the zone's boundary wasn't tested."}, "notes": ["The force constants are from frozen waves at 6 distinct wavevectors, on a superlattice that is at least 12 Å across.", "The electrons are smeared by 0.15 eV, which weakens any anomaly that comes from the Fermi surface.", "The sums over the modes are given whether or not the crystal survives to each temperature, and leave out anharmonicity, thermal expansion and the electrons' part.", "The k-points can move a metal's low modes far: in our tests a denser mesh raised one by half in one metal, and made a large imaginary one real in another.", "An instability that the Fermi surface causes between the calculated wavevectors could be missed, as could a weak one to a uniform strain.", "The Debye temperature is that of a Debye spectrum with the same mean frequency, and can lie far from the usual one, which rests on the sound waves.", "The dispersion's lines are in the reciprocal axes of the conventional cell, and run from Γ up to the wave that doubles the primitive cell. A point with * is interpolated, which is least sure for the lowest branches, and can make a real mode imaginary.", "The values leave out spin–orbit coupling."], "structure": {"cell": {"a": 6.295}, "sites": [["Mg", "4a", 0, 0, 0], ["Pd", "4c", 0.25, 0.25, 0.25], ["Sb", "4b", 0.5, 0.5, 0.5]], "relaxed_in": "r²SCAN", "starting_structure": "a calculated one from the Materials Project"}, "values": {"has_imaginary_modes": false, "highest_frequency_cm-1": 232, "optical_frequencies_at_gamma_cm-1": [147, 147, 147, 220, 220, 220], "frequencies_at_zone_boundary_cm-1": {"L": [64, 64, 128, 149, 149, 150, 223, 223, 230], "X": [91, 91, 115, 127, 127, 135, 227, 228, 228]}, "dispersion_cm-1": {"(ζ, 0, 0)": {"ζ = 0": [0, 0, 0, 147, 147, 147, 220, 220, 220], "ζ = 1/4*": [32, 32, 57, 145, 145, 147, 220, 222, 222], "ζ = 1/2": [60, 60, 97, 140, 140, 143, 221, 225, 225], "ζ = 3/4*": [82, 82, 115, 132, 132, 135, 225, 227, 227], "ζ = 1": [91, 91, 115, 127, 127, 135, 227, 228, 228]}, "(ζ, ζ, 0)": {"ζ = 0": [0, 0, 0, 147, 147, 147, 220, 220, 220], "ζ = 1/4*": [38, 44, 78, 142, 145, 147, 220, 222, 224], "ζ = 1/2": [66, 79, 109, 128, 143, 150, 222, 226, 229], "ζ = 3/4*": [86, 98, 108, 119, 134, 152, 227, 228, 230], "ζ = 1": [91, 91, 115, 127, 127, 135, 227, 228, 228]}, "(ζ, ζ, ζ)": {"ζ = 0": [0, 0, 0, 147, 147, 147, 220, 220, 220], "ζ = 1/8*": [25, 25, 53, 145, 147, 147, 221, 221, 221], "ζ = 1/4*": [45, 45, 96, 142, 146, 146, 221, 221, 225], "ζ = 3/8*": [58, 58, 121, 144, 147, 147, 223, 223, 229], "ζ = 1/2": [64, 64, 128, 149, 149, 150, 223, 223, 230]}}, "density_of_states": {"bin_width_cm-1": 20, "percent_of_modes": [0, 1, 4, 10, 9, 10, 15, 18, 0, 0, 0, 33]}, "mean_frequency_cm-1": 150, "mean_frequency_by_element_cm-1": {"Mg": 212, "Pd": 118, "Sb": 121}, "debye_temperature_of_the_mean_frequency_K": 288, "widest_gap_cm-1": 62, "branch_groups": [{"branches": 6, "range_cm-1": [0, 158], "kinetic_energy_percent": {"Sb": 48, "Pd": 46}}, {"branches": 3, "range_cm-1": [220, 232], "kinetic_energy_percent": {"Mg": 88}}], "zero_point_energy_meV_per_atom": 27.9, "vibrational_free_energy_meV_per_atom": {"50 K": 27, "100 K": 23, "200 K": 2, "298 K": -30, "600 K": -172, "1000 K": -420}, "vibrational_entropy_J_per_K_mol_atoms": {"50 K": 4.0, "100 K": 12.8, "200 K": 26.7, "298 K": 35.9, "600 K": 52.9, "1000 K": 65.6}, "isochoric_heat_capacity_J_per_K_mol_atoms": {"50 K": 8.2, "100 K": 17.0, "200 K": 22.4, "298 K": 23.7, "600 K": 24.6, "1000 K": 24.8}, "isochoric_specific_heat_at_298_K_J_per_g_K": 0.282, "mean_on_site_force_constant_N_per_m": {"Mg": 67, "Pd": 99, "Sb": 116}, "rms_displacement_along_one_axis_at_298_K_Å": {"Mg": 0.102, "Pd": 0.092, "Sb": 0.083}, "rms_displacement_along_one_axis_at_0_K_Å": {"Mg": 0.06, "Pd": 0.04, "Sb": 0.036}}, "measured": ["Measured: Debye temperature 282 K (polycrystal, calorimetric, low-temperature heat capacity)."], "ground_state": {"method": "r²SCAN", "program": "dft", "energy_above_hull_meV_per_atom": 0, "magnetic_order": "none"}, "notes_on_the_results": {"notes": ["The zone's boundary is listed only where a wave doubles the cell. The softest mode there has 56% of its kinetic energy on Pd and 38% on Sb, and moves the atoms mostly across the wavevector. Pd moves furthest."]}, "run_times": {"this_property": ["r²SCAN single point (3 atoms, 3,456 k-points): 10 s on 4 vCPUs (AMD EPYC).", "r²SCAN single point, 14 runs: from 23 s (3 atoms, 3,456 k-points) to 96 s (12 atoms, 864 k-points) on 16 vCPUs (AMD EPYC), summing to 13 min.", "phonopy, phonon spectrum and thermal properties from given force constants (3 atoms): 1 s on 4 vCPUs (AMD EPYC).", "phonopy, phonon density of states from given force constants (3 atoms): 2 s on 4 vCPUs (AMD EPYC).", "phonopy, phonon dispersion from given force constants (3 atoms): 2 s on 4 vCPUs (AMD EPYC).", "Together these used 3.6 vCPU-hours."]}}